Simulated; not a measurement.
{"formula": "CaPdSi2", "space_group": "Immm", "property": "orbital make-up of the electronic states", "method": {"name": "r²SCAN, with Löwdin's projections of the states", "program": "our DFT code", "known_error": "In our tests on 61 crystals, our DFT code and VASP agreed within 0.05 eV on a centre and 1 point on a share nine times in ten, but another choice of orbitals often changes a share by 10 to 60% of itself, and typically moves a centre by 0.1 eV, or by 0.3 for an early metal's d and 0.7 for a metal's p."}, "notes": ["Our DFT code projects the states on free atoms' orbitals, made orthogonal by Löwdin's method, and our own script averages over energy, so counts and shares are approximate.", "A shell's centre is the mean energy of the middle 80% of its filled states, over all its element's atoms, and its marks are the means around their 10% and 90% points. Its count includes its share of the bonds, so a formally empty shell has one too.", "Energies are from the Fermi level, and states are counted down to −12 eV, or −17 for Si 3p. A shell may have gaps between its marks, so its centre is a mean and needn't be a level. Weight in a distant band can pull a mark far out, and the centre too.", "Densities of states are of both spins, and are converged to about 5%, except beside narrow peaks and in dips. Those at the Fermi level are averaged over about 0.1 eV, so beside a steep edge they take in its tail.", "The rest of the states lies in shells that aren't named, such as most elements' outer s, or in no orbital, as between the atoms. Most metals' empty p shells aren't projected on, so their neighbours' counts and shares take in part of that weight.", "The empty d shell of Ca is projected on for the shares, and not for the counts.", "The d shell of Ca is wide enough to take in part of the neighbours' states, so its weight at the Fermi level can be too high."], "caution": "The crystal's structure or ground state is in some doubt; see the notes after the results.", "structure": {"cell": {"a": 4.334, "b": 8.677, "c": 15.575}, "sites": [["Ca", "4g", 0, 0.244, 0], ["Ca", "4i", 0, 0, 0.2025], ["Pd", "8l", 0, 0.2494, 0.3496], ["Si", "4i", 0, 0, 0.4209], ["Si", "4j", 0.5, 0, 0.0733], ["Si", "8l", 0, 0.3574, 0.1916]], "relaxed_in": "r²SCAN", "starting_structure": "a guess, made by putting other elements into a known structure and scaling its cell"}, "values": {"filled_shells": {"Pd 4d": {"electrons_per_atom": 9.3, "centre_eV": -4.18, "lower_mark_eV": -5.7, "upper_mark_eV": -2.4}, "Si 3p": {"electrons_per_atom": 3.1, "centre_eV": -3.17, "lower_mark_eV": -6.8, "upper_mark_eV": -0.7}}, "states_at_the_fermi_level_per_eV_per_atom": 0.31, "mean_states_per_eV_per_atom_in_ranges_from_the_fermi_level": {"−1.5 to 0 eV": 0.43, "−0.3 to 0 eV": 0.31, "0 to 0.3 eV": 0.32, "0 to 1.5 eV": 0.31}, "shares_at_the_fermi_level_percent": {"Si 3p": 52, "Ca 3d": 24, "Pd 4d": 11, "the rest": 13}, "states_at_the_fermi_level_per_eV_per_atom_of_its_element": {"Ca 3d": 0.3, "Pd 4d": 0.14, "Si 3p": 0.32}}, "ground_state": {"method": "r²SCAN", "program": "our DFT code", "energy_above_hull_meV_per_atom": 84, "magnetic_order": "none"}, "notes_on_the_results": {"notes": ["Within 1.5 eV of the Fermi level the density of states, per eV and atom and averaged over about 0.1 eV, is highest (0.56) at −1.30 eV. Within 1.5 eV of the Fermi level it is lowest (0.29) at +1.15 eV.", "The remaining notes are on the crystal's structure and ground state.", "Another structure of this formula, one from OQMD in space group Cmcm, lies 41 meV per atom below the crystal."]}, "run_times": {"this_property": ["Our DFT code, r²SCAN single point with density of states, 2 runs (16 atoms, 9×9×9 k-mesh, 16×16×16 k-mesh for the density of states): 88 to 89 s each on 16 vCPUs (AMD EPYC).", "Of these, the runs added for the analysis of the shells (methods run: r²SCAN) used 23 vCPU-minutes.", "Of these, the runs added for the analysis of the Fermi level (methods run: r²SCAN) used 24 vCPU-minutes.", "A calculation may also rest on runs that weren't added for it."]}}